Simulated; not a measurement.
{"formula": "Y2Rh6Si", "space_group": "Fm-3m", "property": "optical response and colour of a metal", "method": {"name": "r²SCAN", "program": "dft", "known_error": "In our tests on 21 metals, its reflectance near 633 nm missed the measured one by 4 percentage points in the median, but by 19 to 28 in copper, TiN and AuAl₂, and in an earlier test by 38 in VN."}, "notes": ["The spectrum is that of independent particles, without local fields or spin–orbit coupling. The free electrons' damping isn't calculated, but taken as 0.1 eV. The transitions between bands are smeared by 0.1 eV, and their lifetimes, which would smooth peaks and dips, are left out.", "A reflectance is a flat surface's at normal incidence, and the colour is that of its mirror reflection in daylight. They and ε are means over polarisations. The film is free-standing and has that mean ε, and the sunlight is AM1.5G. The sphere is far smaller than the wavelength, and a value for a range is a mean over photon energy.", "The lowest plasmon is taken as the first energy at which ε₁ rises through zero with an ε₂ under 2, or under 5 if that zero is sharp. The strongest peak of energy loss can lie far higher. Over 8 eV ε₁ often grazes zero, so the plasmon can be many eV wide, and another zero could have counted. Its energy hasn't been tested against measurement."], "values": {"unscreened_plasma_energy_of_free_electrons_eV": 4.52, "lowest_plasmon_eV": 11.62, "interband_onset_eV": null, "reflectance_percent": {"450 nm": 57, "550 nm": 62, "633 nm": 57, "650 nm": 55}, "permittivity_at_633_nm": {"ε1": 8.5, "ε2": 30}, "interband_ε2": {"0.5 eV": 58, "0.75 eV": 29, "1 eV": 27, "1.25 eV": 24, "1.5 eV": 15, "2 eV": 31, "3 eV": 13, "5 eV": 8.2}, "colour_CIELAB": {"L*": 82, "a*": -3, "b*": 4, "C*": 5}, "sunlight_absorbed_by_an_opaque_piece_percent": 41, "daylight_through_a_10_nm_film_percent": 16, "absorption_of_a_small_sphere_in_water_um2_per_um3": {"400 to 700 nm": 14, "700 to 1350 nm": 6.0}, "mean_interband_ε2_from_800_to_2500_nm": 27}, "structure": {"cell": {"a": 8.391}, "sites": [["Y", "8c", 0.25, 0.25, 0.25], ["Rh", "24e", 0.2707, 0, 0], ["Si", "4a", 0, 0, 0]], "relaxed_in": "r²SCAN", "starting_structure": "a guess, made by putting other elements into another crystal's structure, and relaxing or resizing it with learned potentials"}, "ground_state": {"method": "r²SCAN", "program": "dft", "energy_above_hull_meV_per_atom": 2, "magnetic_order": "none"}, "notes_on_the_results": {"notes": ["The mean ε₁ first rises through zero at 1.47 eV, but with an ε₂ of 17 that is too damped to count as a plasmon. The lowest zero that is sharp, or has little loss, is the plasmon at 11.62 eV.", "Up to 8 eV, the mean ε₂ of the transitions between bands has a local peak of 32 at 2.1 eV. It is already over 1 at 0.3 eV, the lowest energy that is looked at, so no onset is given. A clear window, in which it stays under 1 just above the plasmon, is looked for only where the plasmon lies under 5 eV.", "Between 0.5 and 5 eV, a small sphere of it in water absorbs with its most prominent peak at 1.48 eV, where its cross-section for each volume is 9.2 μm² per μm³ and ε is 0.26 + 16i. By 5 eV that cross-section has risen further, to 65. The sphere's plasmon needs ε₁ near −3.5 and a small ε₂."]}, "run_times": {"this_property": ["r²SCAN single point with independent-particle optics (9 atoms, 432 k-points, 151 bands, k·p interpolation between the k-points): 40 s on 4 vCPUs (AMD EPYC)."]}}